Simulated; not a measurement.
{"formula": "PdPtZn", "space_group": "I4mm", "property": "Bader charges", "method": {"name": "r²SCAN, with Bader's analysis of the density", "program": "our DFT code", "known_error": "In our tests on over 100 crystals, our DFT code's and VASP's mean charges of an element differed by 0.01 e in the median, and by about 0.3 e at most, in perchlorates, where our DFT code's match a calculation with all the electrons."}, "notes": ["A Bader charge is not an oxidation state: in a salt it's usually smaller, and in an alloy it also counts how the atoms share the space.", "Our own script averages the atoms' charges, and gives any maximum of the density on a bond between two like atoms of a non-metal or metalloid to those atoms.", "Electrons between the atoms, as in an electride, count as an atom's unless the density has a maximum there.", "The values leave out spin–orbit coupling."], "values": {"mean_charges_e": {"Pd": -0.17, "Pt": -0.43, "Zn": 0.61}, "mean_basin_volumes_Å3": {"Pd": 15.4, "Pt": 17.5, "Zn": 10.2}}, "structure": {"cell": {"a": 2.84, "c": 10.676}, "sites": [["Pd", "2a", 0, 0, 0], ["Pt", "2a", 0, 0, 0.3131], ["Zn", "2a", 0, 0, 0.6562]], "relaxed_in": "r²SCAN", "starting_structure": "a calculated one from the Alexandria database"}, "ground_state": {"method": "r²SCAN", "program": "our DFT code", "energy_above_hull_meV_per_atom": 7, "magnetic_order": "none"}, "run_times": {"this_property": ["Our DFT code, r²SCAN single point with Bader charges (3 atoms, 6,561 k-points): 32 s on 4 vCPUs (Intel Xeon)."]}}